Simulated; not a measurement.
{"formula": "Mg3Cd", "space_group": "P6_3/mmc", "property": "sound speeds, the Debye temperature, and rough estimates of the thermal conductivity", "method": {"name": "Christoffel's equation for sound, starting from the crystal as relaxed in SCAN", "program": "VASP 6.6.1", "run_in": "SCAN", "by_quantity": ["Debye temperature, longitudinal speed of sound, transverse speed of sound: SCAN, from the elastic constants"], "in_general": "The elastic constants, from strained cells in the ground state's own method, give the speeds and the Debye temperature. Cahill's model gives the conductivity of a glass, and Slack's formula a rough one for the crystal, with no scattering calculated and the anharmonicity guessed from Poisson's ratio. In our test on 51 measured crystals, with r²SCAN's elastic constants, Slack's was typically off by a factor of 2.6, either way. The ground state's own program gives the stresses. Our own scripts fit the elastic constants to them, and apply the published formulas."}, "values": {"longitudinal_sound_speed_of_a_polycrystal_in_km/s": 4.58, "shear_sound_speed_of_a_polycrystal_in_km/s": 2.5, "Debye_mean_of_the_sound_speeds_in_km/s": 2.79, "highest_sound_speed_in_any_direction_in_km/s": 4.62, "lowest_sound_speed_in_any_direction_in_km/s": 2.34, "acoustic_impedance_of_a_polycrystal_in_MRayl": 16.8, "Debye_temperature_from_the_elastic_constants_in_K": 301, "least_lattice_thermal_conductivity_at_300_K_by_Cahill's_model_in_W/(m_K)": 0.65, "lattice_thermal_conductivity_at_300_K_by_Slack's_formula_in_W/(m_K)": null}, "structure": {"cell": {"a": 6.21, "c": 5.022}, "sites": [["Mg", "6h", 0.8306, 0.6612, 0.25], ["Cd", "2c", "1/3", "2/3", 0.25]], "relaxed_in": "SCAN", "starting_structure": "a calculated one from the Materials Project"}, "notes_on_the_results": {"notes": ["Sound, from the elastic constants by VASP's SCAN: in a polycrystal 4.58 km/s lengthwise and 2.50 in shear, from a bulk modulus of 46.4 GPa, a shear modulus of 23.0 GPa and a density of 3.67 g/cm³. Its acoustic impedance is 16.8 MRayl.", "The three waves' speeds in km/s are 4.56, 2.61 and 2.34 along a; 4.62, 2.61 and 2.61 along c. Over all directions they range from 2.34 to 4.62.", "Debye temperature: 301 K, from a mean speed of 2.79 km/s, which is over the single crystal's directions and weights the slowest waves most.", "Cahill's model gives 0.65 W/(m K) at 300 K for the conductivity that its lattice would have as a glass, which is roughly the least that it could have.", "In SCAN it is a metal, whose electrons carry and scatter heat, so Slack's estimate is left out."]}, "run_times": {"this_calculation": ["The learned potential PET-OMat, finite-difference Hessian to precondition DFT's relaxation, 4 runs (8 atoms): 7 to 8 s each on 4 vCPUs (AMD EPYC), summing to 30 s.", "VASP, SCAN relaxation in a fixed cell for the elastic constants, 2 runs (8 atoms, 1,694 k-points, 2 steps): 3.7 to 4.0 min each on 16 vCPUs.", "VASP, SCAN relaxation in a fixed cell for the elastic constants, 2 runs (8 atoms, 1,694 k-points, 4 steps): 9.2 to 12 min each on 32 vCPUs (AMD EPYC).", "Together these used 13 vCPU-hours."]}}